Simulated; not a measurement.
{"formula": "Sb(N3)3", "space_group": "P-1", "property": "effective masses", "method": {"name": "r²SCAN+rVV10 without spin–orbit coupling or phonons, as the bare bands' conductivity masses, averaged over each edge's carriers at 300 K", "program": "The DFT code and BoltzTraP2 26.3.1", "known_error": "We have no test on crystals of molecules, whose masses depend strongly on the functional, and whose real carriers often hop as small polarons."}, "notes": ["A carrier's mass is the harmonic mean over directions.", "The distance to the next band is the least at one k-point, among the states within 0.1 eV of the edge.", "Spin–orbit coupling on its heavy atoms can change the masses markedly.", "Coordinates of k are in the reciprocal axes of the conventional cell.", "The remaining notes are on the crystal's structure and ground state.", "r²SCAN makes azides too stable beside N₂. So an azide can seem stable though the real one would release energy by giving off N₂.", "In a crystal of molecules, the gap in r²SCAN+rVV10 was typically 35 to 45% narrower than by G₀W₀ in our tests."], "structure": {"cell": {"a": 6.537, "b": 6.851, "c": 6.912, "alpha": 83.31, "beta": 66.86, "gamma": 83.92}, "sites": [["Sb", "2i", 0.1714, 0.4487, 0.187], ["N", "2i", 0.1195, 0.3912, 0.845], ["N", "2i", 0.1309, 0.6526, 0.4235], ["N", "2i", 0.1947, 0.8176, 0.3612], ["N", "2i", 0.2, 0.9128, 0.8061], ["N", "2i", 0.2558, 0.9715, 0.3065], ["N", "2i", 0.269, 0.3383, 0.6846], ["N", "2i", 0.2837, 0.7919, 0.8822], ["N", "2i", 0.3774, 0.6615, 0.959], ["N", "2i", 0.4094, 0.288, 0.5366]], "relaxed_in": "r²SCAN+rVV10", "starting_structure": "a measured one from the Crystallography Open Database"}, "values": {"electron_mass_mₑ": 1.5, "electron_masses_by_direction_mₑ": {"at 5° from c": 0.63, "at 8° from the normal to the bc plane": 2.9, "at 2° from the normal to the ac plane": 16}, "electron_density_of_states_mass_mₑ": 2.4, "effective_density_of_conduction_states_at_300_K_per_cm3": 9.2e+19, "conduction_bottom_at": "zone-boundary point k = (0, 0.5, 0)", "distance_to_the_next_conduction_band_eV": 0.45, "hole_mass_mₑ": 1.4, "hole_masses_by_direction_mₑ": {"at 13° from the normal to the ab plane": 1.0, "at 11° from a": 1.4, "at 15° from b": 2.6}, "hole_density_of_states_mass_mₑ": 1.4, "effective_density_of_valence_states_at_300_K_per_cm3": 4.3e+19, "valence_top_at": "Γ", "distance_to_the_next_valence_band_eV": 0.75}, "ground_state": {"method": "r²SCAN+rVV10", "program": "dft", "energy_above_hull_meV_per_atom": 613, "magnetic_order": "none"}, "run_times": {"this_property": ["r²SCAN+rVV10 single point with band energies, 5 runs (20 atoms, 36 k-points): from 11 s (bands at 100 k-points) to 15 s (bands at 320 k-points) on 16 vCPUs (AMD EPYC), summing to 66 s.", "BoltzTraP2, band interpolation and Boltzmann transport (20 atoms, 2 bands, 623 irreducible k-points): 7 s on 4 vCPUs (Intel Xeon).", "Together these used 18 vCPU-minutes."]}}